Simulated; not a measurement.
{"formula": "TbInO3", "space_group": "P6_3cm", "property": "the gap and the moments in a hybrid functional", "method": {"name": "a hybrid functional, starting from the crystal as relaxed in r²SCAN", "program": "dft", "settings": {"hybrid": "r2SCANh"}, "run_in": "r²SCANh", "as_run": ["The DFT code calculated the crystal as relaxed in r²SCAN, with no atom moved, in r²SCANh, which has 10% exact exchange at every range, with the rest of exchange and correlation from r²SCAN."], "in_general": "Bands and any moments are made self-consistent in the hybrid from the ground state's magnetic order, with atoms held and without spin–orbit coupling. The less a crystal screens, the more exact exchange it needs. In our tests against 125 nonmagnetic solids' measured gaps, HSE06 was mostly nearer where PBE0 gave under 5 eV, which averaged 0.5 too wide. PBE0 was nearer above. Beyond 6.5 eV both fell short. The DFT code gives the levels and the moments, and our own scripts find the band edges among them.", "caveats": ["The 4f electrons of Tb are held in the core, so these bands lack their levels, some of which may really lie inside a gap.", "Our PAW files hold the 4f electrons of Tb in the core, as those of a trivalent ion, so its 4f moments and levels are left out unless a method treats that shell by name."]}, "notes": ["The DFT code calculated the crystal as relaxed in r²SCAN, with no atom moved, in r²SCANh, which has 10% exact exchange at every range, with the rest of exchange and correlation from r²SCAN.", "The 4f electrons of Tb are held in the core, so these bands lack their levels, some of which may really lie inside a gap."], "values": {"band_gap_by_r²SCANh_in_eV": 3.35}, "structure": {"cell": {"a": 6.312, "c": 12.279}, "sites": [["Tb", "2a", 0, 0, 0], ["Tb", "4b", "1/3", "2/3", 0.0374], ["In", "6c", 0.3335, 0, 0.2712], ["O", "2a", 0, 0, 0.3027], ["O", "4b", "1/3", "2/3", 0.2429], ["O", "6c", 0.3053, 0, 0.1004], ["O", "6c", 0.3626, 0, 0.4402]], "relaxed_in": "r²SCAN", "starting_structure": "a measured one from the Crystallography Open Database"}, "notes_on_the_results": {"notes": ["Band gap (r²SCANh): 3.35 eV, indirect, from a point near k = (0.38, 0, 0) to Γ. The least direct gap is 3.57 eV, at Γ. r²SCAN's own gap is 2.59 eV, and its least direct gap is 2.77 eV. Here k is in the reciprocal axes of the conventional cell."]}, "run_times": {"this_calculation": ["r²SCANh single point with band energies (30 atoms, 32 k-points, bands at 3 k-points): 3.7 min on 16 vCPUs (AMD EPYC)."]}}